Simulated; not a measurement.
{"formula": "MgSc2S4", "space_group": "Fd-3m", "property": "orbital make-up of the electronic states", "method": {"name": "r²SCAN, with Löwdin's projections of the states", "program": "our DFT code", "known_error": "In our tests on 61 crystals, our DFT code and VASP agreed within 0.05 eV on a centre and 1 point on a share nine times in ten, but another choice of orbitals often changes a share by 10 to 60% of itself, and typically moves a centre by 0.1 eV, or by 0.3 for an early metal's d and 0.7 for a metal's p."}, "notes": ["Our DFT code projects the states on free atoms' orbitals, made orthogonal by Löwdin's method, and our own script averages over energy, so counts and shares are approximate.", "A shell's centre is the mean energy of the middle 80% of its filled states, over all its element's atoms, and its marks are the means around their 10% and 90% points. Its count includes its share of the bonds, so a formally empty shell has one too.", "Energies are from the valence-band top, and states are counted down to −17 eV. A shell may have gaps between its marks, so its centre is a mean and needn't be a level. Weight in a distant band can pull a mark far out, and the centre too.", "The shares of the highest filled and the lowest empty state are means over any states that are degenerate with them. Those within 0.3 eV can differ, since a flatter band nearby can outweigh that state.", "The rest of the states lies in shells that aren't named, such as most elements' outer s, or in no orbital, as between the atoms. Most metals' empty p shells aren't projected on, so their neighbours' counts and shares take in part of that weight.", "The d shell of Sc is wide enough to take in part of the neighbours' states, so its weight in the filled states can be too high.", "The remaining notes are on the crystal's structure and ground state.", "The gap in r²SCAN is typically 20 to 30% too narrow, by our tests."], "structure": {"origin_choice": 2, "cell": {"a": 10.663}, "sites": [["Mg", "8a", 0.125, 0.125, 0.125], ["Sc", "16d", 0.5, 0.5, 0.5], ["S", "32e", 0.2577, 0.2577, 0.2577]], "relaxed_in": "r²SCAN", "starting_structure": "a measured one from the Crystallography Open Database"}, "values": {"filled_shells": {"Sc 3d": {"electrons_per_atom": 1.6, "centre_eV": null, "lower_mark_eV": null, "upper_mark_eV": -1.2}, "S 3p": {"electrons_per_atom": 5.0, "centre_eV": -1.96, "lower_mark_eV": -3.4, "upper_mark_eV": -0.7}}, "shares_within_0.3_eV_of_the_valence_band_top_percent": {"S 3p": 95, "Sc 3d": 3, "the rest": 2}, "shares_within_0.3_eV_of_the_conduction_band_bottom_percent": {"Sc 3d": 82, "S 3p": 5, "the rest": 14}, "shares_of_the_highest_filled_state_percent": {"S 3p": 99, "the rest": 1}, "shares_of_the_lowest_empty_state_percent": {"Sc 3d": 72, "S 3p": 3, "the rest": 25}}, "ground_state": {"method": "r²SCAN", "program": "our DFT code", "energy_above_hull_meV_per_atom": 0, "magnetic_order": "none"}, "notes_on_the_results": {"notes": ["Part of Sc 3d lies far down, among the s bands, which pull its lower mark down to −9.1 eV, and can pull its centre too, which comes out at −2.53 eV, so neither is given as a value."]}, "run_times": {"this_property": ["Our DFT code, r²SCAN single point with density of states (14 atoms, 4×4×4 k-mesh, 9×9×9 k-mesh for the density of states): 7 s on 16 vCPUs (AMD EPYC)."]}}